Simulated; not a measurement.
{"series": "Si in the voids of amorphous mononitrides", "what_changes": "the metal", "about": "These values are gathered from the members' own records, and the series may have further members that aren't given here. A pair of members is compared in the methods that have both. The methods disagree on it if two put it in opposite orders, each by more than any stated margin, and it's otherwise too close to tell if one is within that margin. Signs are counted likewise. A percentage is null where the mean size is within the margin. Agreement between methods doesn't show that they're right.", "quantities": [{"quantity": "the mean solution energy of an extra atom that was put into a void, against its element, in eV", "methods_and_checks": ["Plane-wave PAW DFT, on paths that a learned potential proposed, in cells of 100 to 120 atoms that learned potentials quenched. The other methods are single points on them, and PBEsol's and RPBE's are scaled to their own volumes. This missed its check. It rests on three loose measurements of Cu's activation energy, with a mark of 25% on average. The last probably includes the energy of solution, and our mean top over the element is 58% under it. We found no value that we could use for amorphous Ta–N, Ta–Si–N, Ti–Si–N, W–N or a carbide. In 32 scored cases in metallic glasses the same barrier was on average 53% off, and too low in all. So these single hops' barriers and rates shouldn't be taken for those of long-range diffusion. No solution energy was checked. Sites differ, so in nitrides and carbides a case's mean solution energy has a standard error of about 0.24 eV (34% of its typical size), and its mean barrier one of 0.23 eV (18%). In other hosts those are 0.16 eV (26%) and 0.18 eV (16%)."]}, {"quantity": "the mean barrier of the lowest single hop that was found from where it came to rest, in eV", "methods_and_checks": ["Plane-wave PAW DFT, on paths that a learned potential proposed, in cells of 100 to 120 atoms that learned potentials quenched. The other methods are single points on them, and PBEsol's and RPBE's are scaled to their own volumes. This missed its check. It rests on three loose measurements of Cu's activation energy, with a mark of 25% on average. The last probably includes the energy of solution, and our mean top over the element is 58% under it. We found no value that we could use for amorphous Ta–N, Ta–Si–N, Ti–Si–N, W–N or a carbide. In 32 scored cases in metallic glasses the same barrier was on average 53% off, and too low in all. So these single hops' barriers and rates shouldn't be taken for those of long-range diffusion. No solution energy was checked. Sites differ, so in nitrides and carbides a case's mean solution energy has a standard error of about 0.24 eV (34% of its typical size), and its mean barrier one of 0.23 eV (18%). In other hosts those are 0.16 eV (26%) and 0.18 eV (16%)."], "members": [{"member": "amorphous TiN", "note": "In 1 of 4 places it took a host atom's site. Its record has doubts on 1 of 4 places.", "r²SCAN": 1.92, "PBEsol": 1.98, "RPBE": 1.69}, {"member": "amorphous VN"}, {"member": "amorphous NbN", "note": "In 1 of 6 places it took a host atom's site. Its record has doubts on 2 of 6 places.", "PBEsol": 1.49, "RPBE": 1.42}, {"member": "amorphous MoN", "note": "In 1 of 6 places it took a host atom's site. Its record has doubts on 1 of 6 places.", "r²SCAN": 1.71, "PBEsol": 1.48, "RPBE": 1.54}, {"member": "amorphous TaN", "note": "In 1 of 6 places it took a host atom's site. Its record has doubts on 3 of 6 places.", "r²SCAN": 1.97, "PBEsol": 1.88, "RPBE": 1.85}, {"member": "amorphous WN", "r²SCAN": 1.78, "PBEsol": 1.67, "RPBE": 1.55}]}, {"quantity": "the mean energy at that hop's top, against the guest's element, in eV", "methods_and_checks": ["Plane-wave PAW DFT, on paths that a learned potential proposed, in cells of 100 to 120 atoms that learned potentials quenched. The other methods are single points on them, and PBEsol's and RPBE's are scaled to their own volumes. This missed its check. It rests on three loose measurements of Cu's activation energy, with a mark of 25% on average. The last probably includes the energy of solution, and our mean top over the element is 58% under it. We found no value that we could use for amorphous Ta–N, Ta–Si–N, Ti–Si–N, W–N or a carbide. In 32 scored cases in metallic glasses the same barrier was on average 53% off, and too low in all. So these single hops' barriers and rates shouldn't be taken for those of long-range diffusion. No solution energy was checked. Sites differ, so in nitrides and carbides a case's mean solution energy has a standard error of about 0.24 eV (34% of its typical size), and its mean barrier one of 0.23 eV (18%). In other hosts those are 0.16 eV (26%) and 0.18 eV (16%)."], "members": [{"member": "amorphous TiN", "note": "In 1 of 4 places it took a host atom's site. Its record has doubts on 1 of 4 places.", "r²SCAN": 2.54, "PBEsol": 2.08, "RPBE": 2.4}, {"member": "amorphous VN"}, {"member": "amorphous NbN", "note": "In 1 of 6 places it took a host atom's site. Its record has doubts on 2 of 6 places.", "r²SCAN": 2.17, "PBEsol": 1.81, "RPBE": 2.09}, {"member": "amorphous MoN", "note": "In 1 of 6 places it took a host atom's site. Its record has doubts on 1 of 6 places.", "r²SCAN": 1.6, "PBEsol": 1.0, "RPBE": 1.55}, {"member": "amorphous TaN", "note": "In 1 of 6 places it took a host atom's site. Its record has doubts on 3 of 6 places.", "r²SCAN": 2.56, "PBEsol": 2.13, "RPBE": 2.5}, {"member": "amorphous WN", "r²SCAN": 1.7, "PBEsol": 1.26, "RPBE": 1.71}]}]}